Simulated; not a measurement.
{"formula": "C14H17NO3", "space_group": "P-1", "property": "Bader charges", "method": {"name": "r²SCAN+rVV10, with Bader's analysis of the density", "program": "our DFT code", "known_error": "In our tests on over 100 crystals, our DFT code's and VASP's mean charges of an element differed by 0.01 e in the median, and by about 0.3 e at most, in perchlorates, where our DFT code's match a calculation with all the electrons."}, "notes": ["Sites are numbered by element in the order of the structure's list, and are given only where an element's atoms differ by 0.05 e or more.", "A Bader charge is not an oxidation state: in a salt it's usually smaller, and in an alloy it also counts how the atoms share the space.", "Our own script averages the atoms' charges, and gives any maximum of the density on a bond between two like atoms of a non-metal or metalloid to those atoms.", "The remaining notes are on the crystal's structure and ground state.", "In a crystal of molecules, the gap in r²SCAN+rVV10 was typically 35 to 45% narrower than by G₀W₀ in our tests."], "structure": {"cell": {"a": 5.222, "b": 8.906, "c": 13.52, "alpha": 75.07, "beta": 81.93, "gamma": 82.29}, "sites": [["C", "2i", 0.0294, 0.2721, 0.4346], ["C", "2i", 0.1038, 0.9498, 0.7347], ["C", "2i", 0.1485, 0.1678, 0.9401], ["C", "2i", 0.1451, 0.7932, 0.7838], ["C", "2i", 0.1916, 0.6228, 0.5373], ["C", "2i", 0.2206, 0.324, 0.3611], ["C", "2i", 0.2365, 0.4421, 0.85], ["C", "2i", 0.2893, 0.0201, 0.6586], ["C", "2i", 0.3563, 0.2805, 0.9045], ["C", "2i", 0.3693, 0.7027, 0.7554], ["C", "2i", 0.4362, 0.7839, 0.1704], ["C", "2i", 0.4446, 0.2296, 0.3248], ["C", "2i", 0.4705, 0.2977, 0.9993], ["C", "2i", 0.4881, 0.0687, 0.3697], ["H", "2i", -0.0099, 0.2098, 0.9908], ["H", "2i", 0.0736, -0.0178, 0.244], ["H", "2i", 0.0249, 0.1503, 0.4749], ["H", "2i", 0.0036, 0.7391, 0.8439], ["H", "2i", 0.0681, 0.148, 0.8751], ["H", "2i", 0.2028, 0.4489, 0.327], ["H", "2i", 0.2364, 0.0555, 0.9823], ["H", "2i", 0.2602, 0.1436, 0.6218], ["H", "2i", 0.2681, 0.7171, 0.1929], ["H", "2i", 0.3218, 0.3519, 0.0483], ["H", "2i", 0.3458, 0.0126, 0.429], ["H", "2i", 0.3671, 0.9037, 0.1329], ["H", "2i", 0.3665, 0.6313, 0.0218], ["H", "2i", 0.3952, 0.4952, 0.1848], ["H", "2i", 0.4607, 0.8174, 0.9554], ["H", "2i", 0.5079, 0.6178, 0.4449], ["H", "2i", 0.5184, 0.787, 0.2397], ["O", "2i", 0.0014, 0.4758, 0.8464], ["O", "2i", 0.2322, 0.4838, 0.583], ["O", "2i", 0.3497, 0.6921, 0.4585], ["N", "2i", 0.4161, 0.5455, 0.8074]], "relaxed_in": "r²SCAN+rVV10", "starting_structure": "a measured one from the Crystallography Open Database"}, "values": {"mean_charges_e": {"C": 0.24, "H": 0.1, "O": -1.25, "N": -1.33}, "charges_of_unlike_sites_e": {"C1": 0.0, "C2": -0.03, "C3": -0.01, "C4": 0.0, "C5": 1.62, "C6": -0.03, "C7": 1.5, "C8": -0.03, "C9": 0.07, "C10": 0.39, "C11": -0.03, "C12": 0.01, "C13": -0.03, "C14": -0.03, "H1": 0.02, "H2": 0.06, "H3": 0.06, "H4": 0.08, "H5": 0.02, "H6": 0.09, "H7": 0.0, "H8": 0.07, "H9": 0.02, "H10": 0.02, "H11": 0.06, "H12": 0.0, "H13": 0.03, "H14": 0.47, "H15": 0.01, "H16": 0.65, "H17": 0.03}, "mean_basin_volumes_Å3": {"C": 9.3, "H": 5.8, "O": 17.6, "N": 12.7}}, "ground_state": {"method": "r²SCAN+rVV10", "program": "our DFT code", "energy_above_hull_meV_per_atom": 138, "magnetic_order": "none"}, "notes_on_the_results": {"notes": ["The remaining notes are on the crystal's structure and ground state.", "Its volume ends 7% smaller than in the measured structure from which it began. The calculation leaves out thermal and zero-point expansion."]}, "run_times": {"this_property": ["Our DFT code, r²SCAN+rVV10 single point with Bader charges (70 atoms, 80 k-points): 72 s on 16 vCPUs (Intel Xeon)."]}}